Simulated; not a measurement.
{"formula": "Mn3Al2Si3O12", "space_group": "Ia-3d", "property": "lattice thermal conductivity", "of": {"temperature_K": 300}, "method": {"name": "the phonons' Boltzmann equation with three-phonon, four-phonon and isotope scattering but none by spins, and wave-like tunnelling between branches, on forces from r²SCAN+U", "program": "The DFT code, phono3py 4.13 and FourPhonon 1.3, with our own scripts for the force constants", "known_error": "Our test against measurement left out runs that failed such a check."}, "notes": ["Wavevectors q are in the reciprocal axes of the conventional cell.", "The remaining notes are on the crystal's structure and ground state.", "In our tests on oxides of divalent Mn or Ni, the gap in r²SCAN with a U was mostly too narrow, by up to 1.8 eV.", "r²SCAN+U can choose the wrong magnetic order, or give one to a crystal that really has none."], "caution": "Some of these results are doubtful; see the notes after them.", "structure": {"cell": {"a": 11.623}, "sites": [["Mn", "24c", 0.125, 0, 0.25], ["Al", "16a", 0, 0, 0], ["Si", "24d", 0.375, 0, 0.25], ["O", "96h", 0.0352, 0.0475, 0.6522]], "relaxed_in": "r²SCAN+U (U = 1.7 eV on Mn)", "starting_structure": "a measured one from the Crystallography Open Database"}, "values": {"conductivity_W_per_m_K": null}, "ground_state": {"method": "r²SCAN+U", "program": "dft", "energy_above_hull_meV_per_atom": 0, "magnetic_order": "antiferromagnetic", "kind_of_order_is_decided_in_this_method": false}, "notes_on_the_results": {"notes": ["The conductivity isn't settled, since the mesh of phonons is too coarse for it.", "The solution itself came to 4.24 W/(m K), as a mean over directions. That and the figures below may be far off, and count as no values. The force constants were fitted to the forces in 18 randomly displaced supercells, with Born charges found by perturbation theory with PBEsol+U, on the crystal as relaxed in that, with a U of 3.9 eV on Mn.", "The forces are those of the antiferromagnetic state that was calculated, at 0 K. Its spins then have less symmetry than the crystal, so the fit averages the force constants over their domains, and misses the harmonic forces by 0.3%. Heat that the spins carry is left out, and so is their scattering of phonons. That scattering would lower the lattice's part, above all where the spins are disordered. In our test at 300 K, MnF₂, MnO and MnTe, and NiO and Fe₂O₃ with a U, came out at 0.7 to 1.4 times their measured conductivities, but Cr₂O₃ at 3.4 times.", "The heat capacity is 2.84 MJ/(m³ K). In displacements as large as classical thermal motion's, the cubic forces are 12% of the harmonic ones. The strongest bonds set that figure, which says little of a loosely held atom. Over all the modes, most of which carry little heat, the phonons' widths are on average 2.2% of their frequencies. Four-phonon collisions make 12% of the scattering of those that carry the heat.", "Half of the heat is carried by phonons below 66 cm⁻¹, and nine tenths below 327, in a spectrum that reaches 1029 and whose widest gap runs from 680 to 842. Half is carried by free paths of over 41 nm, in modes that hold 0.27% of the heat capacity. Half is carried by phonons that are faster than 4.2 km/s, and half by those that live longer than 6.5 ps. These medians follow whichever modes still carry the heat, so more scattering can raise them.", "By frequency, in steps of 50 cm⁻¹ from zero, the shares of the heat are 22, 51, 5, 5, 2, 4, 3, 2 and 2%, with 5% above 450. By branch, counted from the lowest at each wavevector, the first 6 carry 24, 21, 26, 1, 0 and 0%, and the other 234 together 28%.", "These are the 8 modes with the largest shares of the heat on this mesh of 125 wavevectors, each with its number of equivalent wavevectors, its frequency, speed and lifetime, and their joint share: branch 3 at q = (1/5, 1/5, 0), ×12, 67 cm⁻¹, 7.8 km/s, 12 ps, 21.9%; branch 1 at q = (1/5, 1/5, 0), ×12, 38 cm⁻¹, 4.5 km/s, 20 ps, 12.8%; branch 2 at q = (1/5, 1/5, 0), ×12, 38 cm⁻¹, 4.5 km/s, 13 ps, 8.7%; branch 2 at q = (2/5, 1/5, 1/5), ×24, 64 cm⁻¹, 4.0 km/s, 6.6 ps, 4.8%; branch 1 at q = (2/5, 1/5, 1/5), ×24, 64 cm⁻¹, 4.0 km/s, 5.5 ps, 4.0%; branch 3 at q = (2/5, 0, 0), ×6, 93 cm⁻¹, 6.8 km/s, 6.2 ps, 3.7%; branch 1 at q = (2/5, 0, 0), ×6, 52 cm⁻¹, 4.2 km/s, 14 ps, 3.2%; branch 2 at q = (2/5, 0, 0), ×6, 52 cm⁻¹, 4.2 km/s, 14 ps, 3.2%. The modes nearest Γ also stand for the longer waves that the mesh misses, so their shares, and those of the lowest frequencies, depend on the mesh.", "It would be 11% higher without four-phonon scattering, 2% higher with one isotope of each element, and 1% higher by relaxation times. Tunnelling between modes gives 32% of it, or 1.4 W/(m K), which is left out of the shares of the heat above. Our own correction for the longest sound waves, which phono3py's mesh samples poorly, gives 15% of the conductivity. In grains of 100 nm, whose walls scatter every phonon, it is 3.32 W/(m K), or 78% as much. Of the heat in those grains, tunnelling aside, half is carried below 76 cm⁻¹ and nine tenths below 399, and the lowest three branches carry 59%. Tunnelling isn't calculated again for the mean values without four-phonon scattering, with one isotope of each element and in grains, but is held at 1.4 W/(m K).", "By the fitted force constants, the lowest optical mode at Γ is 104 cm⁻¹, with 85% of its kinetic energy on Mn; and the lowest mode of the waves that double the cell, at N, is 85 cm⁻¹, moving the atoms mostly across the wavevector, with 49% of its kinetic energy on Mn, 30% on O and 12% on Si.", "A separate calculation of its harmonic spectrum, by frozen waves, found no imaginary mode at its own wavevectors.", "The remaining notes are on the crystal's structure and ground state.", "The magnetic order is undecided, since the lowest states are too close to rank with confidence.", "The gap depends on the order: in r²SCAN+U and on the same k-points, another state, with a net moment of 5.0 μB per formula unit, has a gap that is 0.10 eV narrower."]}, "run_times": {"this_property": ["Drawing of randomly displaced supercells: 8 s on 4 vCPUs (AMD EPYC).", "r²SCAN+U single point, 18 runs (spin-polarised): from 1.7 min (320 atoms, 2 k-points) to 7.9 min (400 atoms, 4 k-points) on 16 vCPUs (AMD EPYC), summing to 56 min.", "PBEsol+U single point (80 atoms, 3×3×3 k-mesh, spin-polarised): 1.7 min on 4 vCPUs (Intel Xeon Platinum 8488C).", "PBEsol+U single point (80 atoms, 4×4×4 k-mesh, spin-polarised): 5 s on one H100 GPU.", "PBEsol+U relaxation (80 atoms, 3×3×3 k-mesh, spin-polarised, 5 steps): 79 s on 16 vCPUs (Intel Xeon).", "PBEsol+U single point with band energies (80 atoms, 4×4×4 k-mesh, bands at 14 k-points, spin-polarised): 5 s on one H100 GPU.", "PBEsol+U single point with band energies (80 atoms, 4×4×4 k-mesh, bands at 8 k-points, spin-polarised): 5.3 min on 4 vCPUs (Intel Xeon Platinum 8259CL).", "PBEsol+U DFPT permittivity and Born charges with their ground state (80 atoms, 16 k-points, 16-point k-mesh for the field's response in a reduced basis, spin-polarised): 15 min on 32 vCPUs (AMD EPYC).", "phono3py and FourPhonon, phonon Boltzmann transport with three-phonon scattering and randomly sampled four-phonon processes, after a fit of force constants to given forces (80 atoms, 125 three-phonon q-points): 17 min on 32 vCPUs (AMD EPYC).", "Together these used 33 vCPU-hours and 10 s of an H100."]}}